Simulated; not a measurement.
{"formula": "NH4ScAs2O7", "space_group": "P2_1/c", "property": "point defect", "of": {"defect": "Sc on As's site", "site_is_one_of": [["As", "4e", 0.1321, 0.5937, 0.8298], ["As", "4e", 0.4411, 0.6332, 0.6915]]}, "method": {"name": "HSE06 supercell at one k-point, with the atoms held where r²SCAN left them after a search in PBEsol, and corrected for its size", "program": "VASP 6.6.1, with our DFT code for the band gap and the permittivities, and pydefect 0.10.1 for the correction"}, "notes": ["Charges from +2 to −2 were calculated, in a supercell of 120 atoms whose images lie 9.9 Å apart. There, at one mean-value k-point, away from Γ, VASP relaxed 17 defect structures with PBEsol, and then, with r²SCAN, the best at each charge that the defect held. A relaxation stops, often at its first step in the second functional, once it is predicted to gain under 4 meV more in the first or 8 meV in the second, and that gain is counted. One that runs out of steps may have up to 50 meV left. The size correction (after Kumagai and Oba) uses a static permittivity of 7.8 to 8.7 by axis.", "VASP then ran HSE06 on five of the defect's structures and on the perfect cell, with the atoms held. Those are the states that were stable in r²SCAN or might become so, with any other spin that lay lowest in PBEsol but that neither of the two could hold, and the hybrid hasn't tested any other charge. The valence-band top is the perfect cell's highest level, moved by r²SCAN's step from its k-point to the true top, and the gap of 5.9 eV is HSE06's by our DFT code.", "The remaining notes are on the crystal's structure and ground state.", "The gap in r²SCAN is typically 20 to 30% too narrow, by our tests."], "caution": "Some of these results are doubtful; see the notes after them.", "values": {"stable_charges": null, "transition_levels": null}, "structure": {"cell": {"a": 7.826, "b": 10.795, "c": 8.851, "beta": 107.8}, "sites": [["N", "4e", 0.1793, 0.1552, 0.0542], ["H", "4e", 0.1075, 0.1221, 0.1264], ["H", "4e", 0.0989, 0.2122, -0.0314], ["H", "4e", 0.2113, 0.08, -0.0023], ["H", "4e", 0.2967, 0.1964, 0.1214], ["Sc", "4e", 0.238, 0.6055, 0.2591], ["As", "4e", 0.1321, 0.5937, 0.8298], ["As", "4e", 0.4411, 0.6332, 0.6915], ["O", "4e", 0.0054, 0.5153, 0.2749], ["O", "4e", 0.0822, 0.7315, 0.741], ["O", "4e", 0.1467, 0.5964, 0.019], ["O", "4e", 0.306, 0.6121, 0.5075], ["O", "4e", 0.3435, 0.5493, 0.8156], ["O", "4e", 0.3582, 0.0691, 0.776], ["O", "4e", 0.4591, 0.7199, 0.2565]], "relaxed_in": "r²SCAN", "starting_structure": "a measured one from the Crystallography Open Database"}, "ground_state": {"method": "r²SCAN", "program": "our DFT code", "energy_above_hull_meV_per_atom": 20, "magnetic_order": "none"}, "notes_on_the_results": {"notes": ["The perfect crystal gains by a distortion that a defect or a carrier set off in another calculation, so it is probably unstable at 0 K, and these numbers are for the undistorted form.", "Its levels in HSE06 aren't settled, since not every run finished soundly.", "Counting from the valence-band top, the study from r²SCAN's energies, in the same gap, has (+1/0) at 1.54 eV; (0/−1) at 2.47 eV; (−1/−2) at 2.53 eV. Not all of that study's levels are settled.", "These further numbers aren't settled. By HSE06's own states, at +1, 0, −1 and −2, (+1/0) lies 1.68 eV above the valence-band top, and (0/−2) lies 2.60 eV above the valence-band top.", "The remaining notes are on the crystal's structure and ground state.", "Learned potentials relaxed some other structures of this formula and put them higher, and DFT didn't calculate them, so one may still be lower."], "on_the_method": {"known_error": "This sort of defect wasn't checked systematically, but donors' levels deeper than 0.1 eV were 0.3 eV from measured ones on average, and anion vacancies' 0.5 eV."}}, "run_times": {"this_property": ["Our DFT code, r²SCAN single point, 2 runs (60 atoms): 6 s (16 k-points) and 25 s (60 k-points) on 16 vCPUs.", "Our DFT code, HSE06 single point (60 atoms, 8 k-points): 3.4 min on 32 vCPUs (Intel Xeon).", "Our DFT code, r²SCAN single point with band energies (60 atoms, 36 k-points, bands at 4 k-points): 23 s on 16 vCPUs (Intel Xeon).", "Our DFT code, r²SCAN DFPT Γ-point phonons, permittivity and Born charges with their ground state (60 atoms, 16 k-points, further k-points of its own for the field's response): 6.0 min on 16 vCPUs (Intel Xeon).", "pydefect, finite-size charge corrections, 20 runs: 2 to 4 s each on 4 vCPUs, summing to 48 s.", "Its runs, timed or not, include those on the perfect crystal, and the semilocal search for the defect's structures."]}}